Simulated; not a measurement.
{"film": "amorphous In–Ga oxide (In:Ga = 2:1)", "defect": "an oxygen vacancy", "method": "Plane-wave PAW DFT in VASP 6.6.1, with the potentials In_d, Ga_d_GW, Zn, O and H, at 450 eV, in a periodic amorphous cell of about 72 metal atoms, made self-consistent at the one k-point (¼, ¼, ¼). Each run begins with a rough one in PBEsol, which in a charged cell gives a BRMIX warning, as it starts from neutral atoms. Every run is a single point at a structure that r²SCAN relaxed in our DFT code, in a cell that a learned potential had quenched. A defect's structure is a minimum from a search about one site. It needn't be the lowest there, nor its charge the stable one. The cell has one defect for about 100 O, and a uniform background cancels any charge. Its O are matched to the perfect film's by the least movement, which also names any vacant site, and a distance from the defect is from the nearest of that site and its H. r²SCAN and LAK are meta-GGAs, and HSE06 is a screened hybrid. A quadrupole coupling, as NMR sees it, is C_Q = eQV_zz/h, where V_zz is the largest principal value in size of the electric field gradient at the nucleus, with the atoms at rest and no spin. η is that tensor's asymmetry, from 0 to 1, and near 1 the sign of C_Q means little. Q is 2.85783 for ²H, −25.58 for ¹⁷O, 772 for ¹¹⁵In, 107 for ⁷¹Ga and 122 for ⁶⁷Zn, in mb (Pyykkö, Mol. Phys. 116, 1328, 2018), the last good to 8%. The cores are frozen, so their polarisation is left out. The atoms described are any H, any hydroxyl's O, the nearest metal to any H on metal and, where electrons are trapped, the nearby metal or pair of metals whose spheres gain most s electrons in r²SCAN. Beside an H, those must also match the metals that hold the electrons in our DFT code. If that leaves no O or no metal, the most changed one is added, which is that within 4 Å whose 1s level the defect moves most, up or down. In, Ga and Zn count as bonded to O within 2.65, 2.35 and 2.5 Å, and to H within 2.45, 2.2 and 2.25, and H to O within 1.3.", "film's_making": "The film is modelled by 8 cubic, periodic and stoichiometric cells of 180 atoms, with no surface and no hydrogen of their own. A learned potential cooled each from a melt, at 10 K/ps from 1,900 to 700 K, at no pressure. r²SCAN relaxed the cells to zero pressure, though a cube keeps a shear stress of about 1 GPa, and aged them: it put a vacancy (neutral, and +2) or a proton at each O, or a hydride beside each metal atom, relaxed, undid that and relaxed again, and kept any form that was over 0.04 eV lower with no O–O or metal–metal bond. A wider search can still find lower ones. A sputtered or ALD film isn't made so, and its structure may differ.", "known_errors": "Against PySCF's r²SCAN with all electrons in 11 small molecules, the gradients at In, Ga and Zn were on average 10 to 12% too small with the usual potentials, and 2 to 4% with semicore ones, which free the next s and p shells. With either they were about 4% too small at O, and 3% too large at H. In four cells of amorphous InGaZnO₄, semicore potentials raised In's by 10%, Ga's by 9% and Zn's by 4%. No value here is corrected for that. In five defects' cells with the usual potentials, a cutoff of 600 eV or four k-points moved an element's in r²SCAN by under 1% on average. No larger cell was tried, and no second code has repeated a film.", "lab_check": "Against seven measured couplings of Zn, Ga and O in crystalline oxides and hydroxides, r²SCAN's median miss was 20%, which misses our bar of 15%, LAK's 20% and HSE06's 18%. r²SCAN's were 20 to 26% too small at three Ga, 43% at the one Zn, and up to 17% too large at three O. With semicore potentials, which we tried afterwards, its median miss was 18%. We found none at In or H, or in a film.", "series": "Quadrupole couplings: oxygen vacancies in amorphous In–Ga oxide (In:Ga = 2:1)", "cell": {"name": "cell 6, site 120", "atoms_with_no_defect": "In48 Ga24 O108", "side_Å": 13.28, "film's_density_g/cm³": 6.44}, "charge": "+2", "metals_about_the_vacant_site_in_the_perfect_film": "In2Ga", "atoms_within_4_Å_of_the_defect_or_described_below,_by_their_numbers_in_this_cell,_xyz_in_Å": "the vacant site: 0.00 0.00 0.00; Ga 71: -1.91 -0.78 -0.24; O 165: -0.84 -1.70 0.99; O 164: -1.76 1.06 -0.62; In 26: 0.94 -0.90 1.87; In 27: -0.20 2.39 0.00; O 119: 2.50 -0.62 0.52; O 118: -0.08 0.71 2.80; O 114: 1.57 2.25 1.07; O 97: -1.86 -1.81 -1.79; In 23: 3.10 1.32 0.05; O 140: -0.88 0.62 -3.34; O 117: -3.43 -0.68 0.80; O 88: 0.45 3.16 -1.72; In 42: -0.40 -1.36 -3.35; O 80: -1.20 3.30 1.54; In 4: -1.84 1.77 2.86; O 176: 3.06 1.38 -2.06", "nuclei": [{"nucleus": "¹⁷O of atom 119", "is": "the most changed O within 4 Å", "neighbours_(and_how_many_O_each_metal_has)": "In at 2.08 Å (5 O), In at 2.09 Å (5 O), In at 2.24 Å (6 O)", "from_the_defect_Å": 2.63, "in_the_perfect_film": "Ga at 1.93 Å (4 O), In at 2.11 Å (5 O), In at 2.28 Å (6 O), In at 2.44 Å (6 O)", "moved_from_there_Å": 0.85, "in_the_perfect_film_in_r²SCAN": {"C_Q_MHz": 2.16, "η": 0.64}, "C_Q_MHz": {"r²SCAN": 5.07, "LAK": 4.55, "HSE06": 5.39}, "η": {"r²SCAN": 0.68, "LAK": 0.71, "HSE06": 0.69}}, {"nucleus": "¹¹⁵In of atom 27", "is": "the most changed metal within 4 Å", "neighbours": "O at 1.99, 2.04, 2.08 and 2.14 Å; nearest metal Ga at 3.19 Å", "from_the_defect_Å": 2.4, "in_the_perfect_film": "O at 2.02, 2.10, 2.11, 2.14 and 2.28 Å; nearest metal Ga at 3.16 Å", "moved_from_there_Å": 0.3, "in_the_perfect_film_in_r²SCAN": {"C_Q_MHz": -108, "η": 0.65}, "C_Q_MHz": {"r²SCAN": 337, "LAK": 331, "HSE06": 352}, "η": {"r²SCAN": 0.72, "LAK": 0.72, "HSE06": 0.72}}], "other_atoms_within_4_Å": {"columns": "the atom (and its neighbours), its distance from the defect in Å, C_Q in MHz in the perfect film in r²SCAN, the same here in r²SCAN, LAK and HSE06, and η here in r²SCAN", "rows": ["Ga 71 (4 O, was 5 O) 2.08 -18.3 14.3 14.3 14.9 0.30", "O 165 (In2Ga, was In3Ga) 2.14 1.23 3.93 3.55 4.17 0.53", "O 164 (In2Ga, was In3Ga) 2.15 1.65 5.31 5.04 5.50 0.19", "In 26 (5 O, was 6 O) 2.28 143 111 109 117 0.10", "O 118 (In3) 2.89 5.08 5.73 5.33 5.99 0.26", "O 114 (In3) 2.95 5.94 5.97 5.56 6.27 0.41", "O 97 (InGa2) 3.16 5.91 6.07 5.68 6.30 0.42", "In 23 (5 O) 3.37 236 274 269 289 0.12", "O 140 (In3) 3.51 4.31 4.58 4.12 4.89 0.63", "O 117 (In2Ga) 3.58 4.51 4.98 4.64 5.19 0.35", "O 88 (In3) 3.62 5.82 5.65 5.20 5.92 0.59", "In 42 (5 O) 3.64 265 -271 -268 -285 0.79", "O 80 (In2Ga) 3.83 4.55 4.46 4.11 4.71 0.41", "In 4 (5 O) 3.83 -175 -183 -182 -193 0.81", "O 176 (In2Ga) 3.93 3.78 3.65 3.30 3.87 0.77"]}, "run_times": ["r²SCAN ground state, with core levels and field gradients, in VASP, 2 runs (179 to 180 atoms): 545 to 1,035 s each on 16 vCPUs (AMD EPYC, Intel Xeon).", "LAK ground state, with core levels and field gradients, in VASP (179 atoms): 900 s on 16 vCPUs (AMD EPYC).", "HSE06 ground state, with core levels and field gradients, in VASP (179 atoms): 2,624 s on 16 vCPUs (Intel Xeon)."]}